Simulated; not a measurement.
{"formula": "RhSe2", "space_group": "Pa-3", "property": "relaxed structure and ground state", "method": {"name": "BLYP", "program": "dft", "in_general": "The crystal is relaxed with density functional theory in a plane-wave PAW code, using BLYP, a GGA functional, with spin. DFT starts from a learned potential's guess (PET-MAD or PET-OMat) where that lies near the starting structure, and from the starting structure too where the guess goes far. A few collinear magnetic orders are tried wherever a moment survives, and the relaxation keeps the starting symmetry unless such an order lowers it. All this is at 0 K, for perfectly ordered crystals, without zero-point energy, spin–orbit coupling, a Hubbard U or long-range dispersion forces."}, "values": {"volume_Å3_per_atom": 20.16, "density_g_per_cm3": 7.16, "formation_energy_eV_per_atom": -0.302, "band_gap_eV": 0.0, "magnetic_order": "none"}, "structure": {"cell": {"a": 6.231}, "sites": [["Rh", "4a", 0, 0, 0], ["Se", "8c", 0.3797, 0.3797, 0.3797]], "relaxed_in": "BLYP", "starting_structure": "a calculated one from the Materials Project", "before_relaxation": {"space_group": "Pa-3", "cell": {"a": 6.05}, "sites": [["Rh", "4a", 0, 0, 0], ["Se", "8c", 0.3773, 0.3773, 0.3773]]}}, "notes_on_the_results": {"notes": ["Relaxed RhSe₂: space group Pa-3, 12 atoms in the primitive cell, 20.16 Å³ per atom, 7.16 g/cm³", "Neighbours: Rh has 6 Se at 2.59 Å [RhSe₆ octahedron, angles 85 to 95°]. Se has 3 Rh at 2.59 Å and 1 Se at 2.60 Å.", "Formation energy: −0.302 eV per atom, from fcc Rh (space group Fm-3m) and trigonal Se (space group P3_121).", "Magnetism: no moments. No lower state came from starting with parallel or opposed spins.", "Band gap (BLYP): none, so it is a metal. The density of states at the Fermi level, averaged over about 0.1 eV, is 0.73 per eV per atom."]}, "run_times": {"this_calculation": ["BLYP single point, 9 runs: from 4 s (12 atoms, 128 k-points, light settings) to 36 s (24 atoms, 64 k-points, spin-polarised, light settings) on 4 vCPUs (AMD EPYC), summing to 2.1 min.", "BLYP single point (24 atoms, 4×4×4 k-mesh, spin-polarised, light settings): 12 s on 16 vCPUs (AMD EPYC).", "BLYP relaxation (12 atoms, 250 k-points, 5 steps): 21 s on 4 vCPUs (AMD EPYC).", "BLYP single point with band energies (12 atoms, 250 k-points, bands at 60 k-points): 23 s on 4 vCPUs (AMD EPYC).", "Together these used 15 vCPU-minutes."]}}